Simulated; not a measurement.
{"film": "amorphous InGaZnO₄", "defect": "one Cl in place of an O", "series": "Cl atoms in place of O in amorphous InGaZnO₄, from site to site", "method": "Plane-wave PAW DFT in our DFT code, at the one k-point (¼, ¼, ¼) and at the film's own fixed lattice. r²SCAN found the structures, with the middle of a smooth cutoff at 330 eV in the searches and then at 540 eV. HSE06, DD-PBE0 and HISS are single points at those structures, at 510 eV. DD-PBE0 has 1/ε∞ = 0.276 of exact exchange, by the film's calculated ε∞, and HISS is a double range-separated hybrid. An even number of electrons was relaxed without spin, and then tested for a lower magnetic state in r²SCAN, but not in the hybrids. \"HSE06, relaxed\" is no single point, but has each structure converged again in HSE06. At each charge DFT relaxed starting structures about the site. Where a first round of those gave a form of the wanted sort, with an even number of electrons, a learned potential proposed more. The lowest form of that sort was taken, which needn't be the lowest in the cell. Where hops were searched, it then settled, step by step, into any lower minimum that it reaches with its charge kept, either over less than 0.2 eV or, if that minimum is no hop away, by a way no higher than its lowest hop. The film wasn't annealed about it. At +1 it's the ion Cl⁻ at the chosen O's site, or within 2.5 Å of it. At −1, r²SCAN searched for a form that traps two further electrons on metals, of which one lies within 4.2 Å of that site or of the ion. Where there is none, or the level (+1/−1) lies over the conduction edge, it's a shallow donor as far as this search shows, and any such trap is at most metastable. Its starts had the ion at or beside its site, so that form and level are for an ion that has had no time to diffuse away. Parting into a neutral vacancy and a distant ion is often lower, and is estimated apart, where both were calculated. That adds the vacancy's formation energy to that of the added ion that is its cell's lowest in r²SCAN, with no interaction or barrier. Charge 0 wasn't searched, since all three traps of one electron that we tested gave it to the band in a larger cell. A formation energy has the Fermi level at the same method's conduction edge, counts Cl from ½Cl₂ and O from ½O₂ at rest, and has Kumagai and Oba's correction for a charge's images. A level (q/q′) is the Fermi level at which those charges' lowest forms tie. Unless they say otherwise, levels are counted from the same method's conduction edge in the perfect cell, with its atoms at rest, so a positive one is in the band. The valence edge is that cell's highest filled level, and a level under it means that the holes would rather be in the band. Two charges' forms may lie at different places, and what is calculated from both then includes the energy of that move. The edges are from a 2×2×2 mesh through Γ. Electrons that spread over more than a quarter of the atoms are the band's, and give no value. Atoms' charges and spins, lengths and harmonic wavenumbers are r²SCAN's, the last with all but the defect's own atoms held. A free energy adds the ideal gases, those atoms' modes and an O₂'s spin states, less the chosen O's three modes for each O of the film that those atoms include or replace, and no other change in the film's vibrations or edges. To see whether the glass itself had relaxed, each of r²SCAN's forms was undone and relaxed, which can miss a gain. A form one hop away wasn't, and may include one. It's the end of a hop that was recorded, and others may end lower. In, Ga and Zn count as bonded to O, F or N within 2.65, 2.35 and 2.5 Å, and to Cl within 0.35 more. Two anions are bonded within 2.1 Å, or 2.3 with Cl. A metal's count of O leaves out an added O₂. Its bond to O is broken or made if it passes that length by 0.15 Å on both sides. Coordinates are in Å from the middle of the defect's anions, or from the O that has most of a lone hole, as are a form's distances to the chosen site and to other forms. The film's change leaves out any atom that is added or taken out, with its bonds.", "film's_making": "The film is modelled by 8 cubic, periodic and stoichiometric cells of 168 atoms, with no surface and no hydrogen of their own. A learned potential cooled each from a melt, at 10 K/ps from 1,900 to 700 K, at no pressure. r²SCAN relaxed the cells to zero pressure, though a cube keeps a shear stress of about 1 GPa, and aged them: it put a vacancy (neutral, and +2) or a proton at each O, or a hydride beside each metal atom, relaxed, undid that and relaxed again, and kept any form that was over 0.04 eV lower with no O–O or metal–metal bond. A wider search can still find lower ones. A sputtered or ALD film isn't made so, and its structure may differ.", "known_errors": "At 30 sites of ten such defects in three compositions, r²SCAN's search was repeated with up to twice the starts and other random shakes. Of their 55 forms, 51 kept their energy within 0.05 eV. The other four differed by 0.3 to 0.5 eV (20 to 35% of r²SCAN's mean gap), two each way, so a search can miss a lower form. The two that fell were among the five traps beside F or Cl, so the level (+1/−1) may well be too high, there by 0.15 eV. In cells four times as large, relaxed again in r²SCAN at the lower cutoff and with no new search, 55 formation energies moved by 0.13 eV, and 39 levels by 0.12 (root mean squares; both about 9% of that gap). Those of charged added O, of two holes and of two trapped electrons moved by up to 0.5. At the same structures, 16 r²SCAN levels differed in VASP by 0.04 eV, and 47 formation energies by 0.08 (root mean squares; 3 and 6% of that gap). At 15 sites this defect's formation energy at +1 was higher there, by 0.13 eV (9%) on average, for a reason that we haven't traced. From each method's conduction edge, 27 two-electron levels of added O, and of N, F or Cl in an O's place, lay on average 0.60 eV higher in r²SCAN than in the RPA with G₀W₀'s edge, and 0.42 higher in HSE06 (20 and 14% of G₀W₀'s gap). DD-PBE0's and HISS's differed from the RPA's by 2 and 4% of it (root mean squares).", "lab_check": "No energy or level of this defect in an amorphous film was compared with a measurement, so those and their trends with composition are unchecked. In crystals, the enthalpies of making ZnCl₂, GaCl₃ and InCl₃ from their metals' oxides and Cl₂, with O₂ given off, were compared with measured ones, at 298 K and with r²SCAN's harmonic modes. HSE06's were 0.06 eV off for each Cl (a root mean square; 25% of these small enthalpies), within our bar of 0.2 eV, r²SCAN's 28%, DD-PBE0's 24% and HISS's 9%. HSE06's changes between metals were off by 12% of the measured changes, within our bar of 50%. None has dispersion, which would lower these open crystals, so errors may cancel there. HSE06's gap of amorphous InGaZnO₄ is 21% under measured ones, and DD-PBE0's and HISS's are 8 to 9% over.", "cell": {"atoms": "In24 Ga24 Zn24 O96", "side_Å": 12.84, "film's_density_g/cm³": 5.84}, "site": "cell 5, site 92 (In3Ga), an O that was chosen at random, apart from its cell's others", "that_O_in_the_perfect_film": {"its_metals_(and_how_many_O_each_has)": "Ga at 1.83 Å (4 O), In at 2.11 Å (6 O), In at 2.18 Å (6 O), In at 2.27 Å (6 O)", "Bader_charge_e": -1.32, "electron's_potential_energy_over_the_mean_at_O_eV": -0.35, "atoms_within_3.5_Å_of_it_xyz": "O 0.00 0.00 0.00; Ga 1.01 -0.91 -1.23; In 0.20 1.42 1.54; In -1.60 -1.19 0.88; In -1.25 1.20 -1.47; O -0.06 -0.19 -2.61; O -2.75 0.32 -0.26; O -1.21 2.52 0.25; O -1.66 0.58 2.29; O 0.10 -2.14 2.01; O 2.56 0.07 -1.48; O 1.01 -2.68 -0.77; O 2.18 2.14 0.67; O -2.12 -2.39 -0.85; Ga 2.43 1.94 -1.20; O 1.22 0.25 3.09; O 0.80 2.70 -1.80"}, "cell's_gap_eV": {"r²SCAN": 1.36, "HSE06": 2.48, "DD-PBE0": 3.43, "HISS": 3.39, "HSE06, relaxed": 2.52}, "calculated_static_permittivity_in_the_correction": 13.1, "charges": [{"charge": "+1", "starting_structures": "26, of which 1 went to another place or bonding", "it_is": "a chloride ion", "its_anions": [{"atom": "Cl", "its_metals_(and_how_many_O_each_has)": "In at 2.52 Å (4 O), In at 2.54 Å (5 O), Ga at 2.57 Å (4 O)", "Bader_charge_e": -0.64}], "from_the_chosen_site_Å": 1.17, "film's_change": {"furthest_move": "O by 2.99 Å", "move_over_0.5_Å": "5 O, 2 Ga, 2 In and 1 Zn", "bonds_broken": "4 In–O and 4 Zn–O", "bonds_made": "4 In–O, 2 Ga–O and 1 Zn–O"}, "atoms_within_3.5_Å_xyz": "Cl 0.00 0.00 0.00; In -2.50 -0.27 0.03; In -0.27 2.31 1.03; Ga 1.08 -0.48 -2.28; O 0.69 -2.12 -1.46; O 0.74 1.16 2.53; O -2.23 1.39 1.48; O -0.21 0.60 -3.10; O 2.34 0.88 -1.99; Zn 2.19 -0.24 2.34; Zn 1.86 -2.64 0.15; O 1.70 2.95 0.00; In -1.52 2.06 -2.33", "its_own_atoms'_wavenumbers_cm⁻¹": [305, 223, 128], "formation_energy_eV": {"r²SCAN": 2.17, "HSE06": 2.52, "DD-PBE0": 2.92, "HISS": 3.1, "HSE06, relaxed": 2.55}, "of_which_the_images'_correction_in_r²SCAN_eV": 0.08, "to_add_for_a_free_energy_eV": {"against": "1 bar of Cl₂ and 0.2 bar of O₂"}}, {"charge": "−1", "starting_structures": "45, of which 28 shared their charge with a band, or had no bond to hold it", "it_is": "a chloride ion, with two electrons trapped near it", "its_anions": [{"atom": "Cl", "its_metals_(and_how_many_O_each_has)": "Zn at 2.54 Å (4 O), In at 2.59 Å (4 O)", "Bader_charge_e": -0.67}], "trapped_electrons": {"of_the_highest_filled_level": "Ga with 3 O has 22% (and gains 0.79 e), In with 5 O has 8% (and gains 0.27 e), In with 4 O has 6% (and gains 0.26 e)", "closest_of_those_metals": "Ga–In at 3.04 Å, against 3.37 in the perfect film"}, "from_the_chosen_site_Å": 3.38, "film's_change": {"furthest_move": "O by 2.84 Å", "move_over_0.5_Å": "4 O, 2 Ga and 2 In", "bonds_broken": "2 In–O and 2 Zn–O", "bonds_made": "5 In–O and 1 Zn–O"}, "atoms_within_3.5_Å_xyz": "Cl 0.00 0.00 0.00; Zn 1.95 -0.97 -1.31; In -1.68 1.33 -1.46; Ga 0.18 1.89 2.21; Zn 2.56 1.34 0.69; O 0.32 -2.25 1.97; Zn -2.69 -1.37 0.09; O 1.16 2.72 0.79; O -1.71 -2.06 -1.52; O -3.12 0.58 -0.09; O 1.05 -0.19 -3.00; O 1.68 0.82 2.59; O 1.34 -2.84 -0.65; O -1.43 1.22 2.65; O 3.34 -0.19 -0.14; O -1.66 3.03 -0.01; Zn 0.75 -0.92 3.28", "its_own_atoms'_wavenumbers_cm⁻¹": [220, 180, 156], "trapped_electrons'_Kohn–Sham_level_from_the_conduction_edge_eV": {"r²SCAN": -0.79, "HSE06": -1.43, "DD-PBE0": -2.29, "HISS": -2.02, "HSE06, relaxed": -1.44}, "formation_energy_eV": {"r²SCAN": 2.6, "HSE06": 2.51, "DD-PBE0": 2.11, "HISS": 2.42, "HSE06, relaxed": 2.47}, "of_which_the_images'_correction_in_r²SCAN_eV": 0.07, "to_add_for_a_free_energy_eV": {"against": "1 bar of Cl₂ and 0.2 bar of O₂"}}], "between_the_charges'_forms_in_r²SCAN_Å": {"+1 and −1": 2.3}, "levels_from_the_conduction_edge_eV": {"(+1/−1)": {"r²SCAN": 0.21, "HSE06": -0.01, "DD-PBE0": -0.4, "HISS": -0.34, "HSE06, relaxed": -0.04}}, "stablest_of_these_charges_at_the_conduction_edge,_before_any_hop": {"r²SCAN": "+1", "HSE06": "−1", "DD-PBE0": "−1", "HISS": "−1", "HSE06, relaxed": "−1"}, "those_methods_agree_on_it": false, "formation_energy_of_this_site's_bare_vacancy,_before_any_settling_elsewhere,_by_charge_eV": {"+2": {"r²SCAN": 4.07, "HSE06": 4.34, "DD-PBE0": 5.21, "HISS": 5.55, "HSE06, relaxed": 4.41}, "0": {"r²SCAN": 3.95, "HSE06": 3.73, "DD-PBE0": 3.8, "HISS": 4.24, "HSE06, relaxed": 3.73}}, "if_it_parts_into_that_vacancy_and_a_distant_ion": {"added_ions_compared_in_this_cell": 2, "formation_energy_of_the_lowest_at_−1_eV": {"r²SCAN": -1.65, "HSE06": -1.5, "DD-PBE0": -1.95, "HISS": -2.02, "HSE06, relaxed": -1.53}, "its_sum_with_the_neutral_vacancy's_eV": {"r²SCAN": 2.31, "HSE06": 2.23, "DD-PBE0": 1.85, "HISS": 2.22, "HSE06, relaxed": 2.2}, "that_sum_over_the_searched_form_at_−1_eV": {"r²SCAN": -0.29, "HSE06": -0.27, "DD-PBE0": -0.26, "HISS": -0.2, "HSE06, relaxed": -0.27}, "level_(+1/−1)_with_that_sum,_from_the_conduction_edge_eV": {"r²SCAN": 0.07, "HSE06": -0.14, "DD-PBE0": -0.54, "HISS": -0.44, "HSE06, relaxed": -0.17}}, "notes": ["At charge +1, this is the form into which it settled while its hops were searched, 0.51 eV under the first search's lowest in r²SCAN. ", "At charge −1 the ion lies 3.4 Å from its site, so that form may be better seen as an added ion near a neutral vacancy.", "At charge +1, it settled outside the places or the bonding that were searched, and the values are for where it went.", "At charge +1, the film doesn't go back once the defect is undone, but in r²SCAN stays 0.18 eV over where it began.", "At charge −1, the film doesn't go back once the defect is undone, but in r²SCAN stays 0.18 eV over where it began.", "In r²SCAN it's a shallow donor here, unless the ion can leave its site behind, and this form at −1 is at most metastable."], "note_on_the_runs": "A run of rough relaxations has up to four, with the time of all and the steps of the longest.", "run_times": ["rough r²SCAN relaxations of a search, in our DFT code, 38 runs (168 atoms): 52 to 3,038 s each on 4 vCPUs (AMD EPYC, Intel Xeon).", "relaxations with a learned potential, and not DFT (168 atoms): 6 s on one shared H100.", "r²SCAN relaxation and single point, in our DFT code, 6 runs (168 atoms): 151 to 366 s each on 8 vCPUs (AMD EPYC, AMD EPYC 9755, Intel Xeon).", "single points in HSE06, DD-PBE0, HISS, with the search for lower states, in our DFT code, 3 runs (168 atoms): 40 to 67 s each on one H100.", "HSE06 relaxation and single point, in our DFT code, 3 runs (168 atoms): 25 to 38 s each on one H100.", "r²SCAN force constants by finite differences, in our DFT code, 4 runs (168 atoms): 182 to 430 s each on 8 vCPUs (AMD EPYC, AMD EPYC 9755, Intel Xeon).", "the molecule Cl₂ in each method, with its modes, in our DFT code (2 atoms): 143 s on 8 vCPUs (AMD EPYC).", "the molecule O₂ in each method, in our DFT code (2 atoms): 231 s on 8 vCPUs (AMD EPYC).", "r²SCAN relaxation and single point, in our DFT code (168 atoms): 12 s on one H200.", "single points in HSE06, DD-PBE0, HISS, with the search for lower states, in our DFT code (168 atoms): 46 s on one H200.", "HSE06 relaxation and single point, in our DFT code (168 atoms): 19 s on one H200.", "single points in r²SCAN, HSE06, DD-PBE0, HISS, with the search for lower states, in our DFT code (168 atoms): 130 s on one H100.", "single points in HSE06, with the search for lower states, in our DFT code (168 atoms): 35 s on one H200."]}